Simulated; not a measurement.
{"material": "amorphous Sc₀.₉Ta₀.₁O₁.₃₇N₀.₁₅ on monolayer WSe₂", "family": "amorphous insulators on monolayer channels", "design": {"channel": "WSe2", "host": "Sc", "guest": "Ta", "share": 0.1, "nitrogen": 0.1}, "what": "one periodic stack of amorphous Sc₀.₉Ta₀.₁O₁.₃₇N₀.₁₅ and monolayer WSe₂, with two interfaces", "formula": "Sc45Ta5W12H8N8O72Se24", "method": "A stack is periodic, with one perfect trigonal prismatic sheet of 12 formula units between the two faces of a film of the insulator. The film was melted and quenched alone by the learned potential PET-MAD, with every mass set to 25 u, and four hydrogens on each face, which extra anions balance (two H₂O in an oxide). Restraints kept it within 21 Å, the anions apart, and each hydrogen on an anion near its face. That potential, with D3's dispersion, laid the sheet on the film and set the stack's height. Then r²SCAN+rVV10 relaxed its atoms for up to about eight steps at Γ, and r²SCAN at one other k-point lined up the sheet and the film's middle by the potentials at their atoms. The insulator's edges are medians over 6 cells of the glass alone, which PET-MAD quenched and r²SCAN relaxed. They are from PBE0 with 1/ε∞ of exact exchange, in one snapshot of PET-MAD's zero-point and 300 K vibrations. The sheet is cut from the 2H crystal, as r²SCAN+rVV10 relaxes that. Its edges are the free sheet's in HSE06, each moved as spin–orbit coupling moves r²SCAN's. The code is our DFT code, but for the crystal, the spin–orbit shifts and the glass's ε∞, which are VASP's.", "check_against_measurements": {"summary": "This method failed its check, against 20 barriers for holes by photoemission on MoS₂ and WS₂ of one or more layers. A change of insulator was 1.31 eV off (root mean square), where 0.5 was allowed and predicting no change gives 1.28. The values were 1.0 eV off, and the worst, one each of TiO₂ and ZnO, 2.5 eV. Three changes of channel on silica were 0.95 eV off, against 0.57. Six conduction edges by internal photoemission were from 0.4 eV too low to 1.4 eV too high. These figures are from before hydrogen was tethered to the anions in the melt. The channel's gap, which the barrier for electrons subtracts, is unchecked, as are the density, the permittivity and the bonds.", "properties": {}}, "caveats": ["The barriers rest on the dipoles of the film's faces, which the potential and the assumed amount of hydrogen set, and the standard errors leave that out. The potential feels no long-range field, and nothing keeps a film unpolarised. So a stack's barriers are for the film's middle, between faces whose own can differ by 2 eV. An insulator that is grown on a sheet may meet it quite differently, and its screening of the sheet's gap isn't included.", "A stack has a gap if r²SCAN gives it over 0.3 eV at its one k-point. The others are averaged in, and the mean is unsound if they are the majority.", "By our own rule, a cell is partly crystallised if its cations' strongest Bragg peak is over half a perfect crystal's. Glassy ones have 0.15 to 0.4 of it, and some lie between.", "The hybrid's gaps of these glasses can miss those of real films by about 2 eV either way. Silica's is 9.9 eV against a measured 8.9 (Afanas'ev and Stesmans, 2000).", "The quick quench leaves defects in some films, such as molecules of water, or silicon with under four anions."], "this_stack": {"electron_barrier_ev": 1.46, "hole_barrier_ev": 1.625, "r2scan_gap_at_one_k_point_ev": 2.282}, "mean_of_all_stacks": {"electron_barrier_ev": 1.68, "hole_barrier_ev": 1.401, "percent_with_a_gap": 100.0}, "partly_crystallised": false, "strongest_bragg_peak_of_the_cations": 0.275, "closest_pair_across_without_hydrogen": {"atoms": "Se–O", "angstrom": 2.97}, "hydrogens_on_no_anion": 0, "oxygens_with_two_or_more_hydrogens": 0, "quench_ps": 13.8, "structure_from_learned_potential": {"lattice_angstrom": [[11.424, 0.0, 0.0], [-5.712, 9.894, 0.0], [0.0, 0.0, 25.631]], "sites_fractional": [["W", 0.1569, 0.6674, 0.0698], ["Se", 0.8223, 0.3322, 0.0048], ["Se", 0.8221, 0.3329, 0.1338], ["W", 0.3239, 0.9991, 0.0707], ["Se", 0.9901, 0.6665, 0.0049], ["Se", 0.9894, 0.6654, 0.1349], ["W", 0.1558, 0.1642, 0.0698], ["Se", 0.8234, 0.8318, 0.0051], ["Se", 0.8228, 0.8319, 0.1355], ["W", 0.3242, 0.5003, 0.0696], ["Se", 0.9903, 0.165, 0.0047], ["Se", 0.9893, 0.165, 0.134], ["W", 0.4901, 0.8327, 0.07], ["Se", 0.1569, 0.4998, 0.005], ["Se", 0.1558, 0.4994, 0.1336], ["W", 0.4919, 0.3327, 0.0705], ["Se", 0.1573, 0.9981, 0.0054], ["Se", 0.1562, 0.9986, 0.1352], ["W", 0.6571, 0.6659, 0.0703], ["Se", 0.3243, 0.332, 0.0058], ["Se", 0.3231, 0.3317, 0.1337], ["W", 0.823, 0.998, 0.0698], ["Se", 0.4907, 0.6663, 0.0051], ["Se", 0.4899, 0.6659, 0.1349], ["W", 0.6561, 0.1655, 0.0701], ["Se", 0.3242, 0.8336, 0.0051], ["Se", 0.3237, 0.8321, 0.1351], ["W", 0.8227, 0.4999, 0.0697], ["Se", 0.4898, 0.1656, 0.0064], ["Se", 0.4908, 0.1659, 0.1358], ["W", 0.9892, 0.832, 0.0703], ["Se", 0.6562, 0.4991, 0.005], ["Se", 0.6575, 0.5, 0.1353], ["W", 0.9889, 0.3318, 0.0693], ["Se", 0.6566, 0.9991, 0.005], ["Se", 0.6568, 0.9989, 0.1347], ["O", 0.1758, 0.1718, 0.6656], ["O", 0.3781, 0.1014, 0.696], ["Sc", 0.0608, 0.4589, 0.5922], ["O", 0.6265, 0.6442, 0.2657], ["Sc", 0.8147, 0.7074, 0.4424], ["O", 0.1891, 0.0918, 0.7846], ["N", 0.3507, 0.8615, 0.4401], ["O", 0.4929, 0.1622, 0.4988], ["O", 0.9144, 0.4159, 0.6534], ["O", 0.2425, 0.1891, 0.8812], ["Sc", 0.1473, 0.518, 0.2587], ["O", 0.6478, 0.7326, 0.4514], ["O", 0.6731, 0.9824, 0.4154], ["O", 0.9091, 0.9135, 0.4401], ["Sc", 0.9652, 0.5688, 0.3578], ["Sc", 0.1636, 0.8573, 0.4288], ["N", 0.3372, 0.5811, 0.4374], ["N", 0.0035, 0.8935, 0.6167], ["Sc", 0.2003, 0.0155, 0.6524], ["O", 0.4716, 0.2171, 0.3765], ["Ta", 0.8429, 0.2233, 0.7747], ["Sc", 0.0218, 0.7864, 0.5512], ["O", 0.1518, 0.0299, 0.3891], ["Sc", 0.8683, 0.2539, 0.4168], ["O", 0.9397, 0.69, 0.3026], ["O", 0.2429, 0.5153, 0.6393], ["O", 0.1589, 0.6837, 0.6944], ["Sc", 0.8141, 0.2054, 0.6485], ["O", 0.6724, 0.1119, 0.7986], ["O", 0.7927, 0.3886, 0.3601], ["O", 0.5369, 0.7334, 0.354], ["O", 0.9691, 0.3399, 0.2348], ["O", 0.6383, 0.229, 0.2754], ["Sc", 0.4324, 0.6408, 0.5815], ["O", 0.6986, 0.5905, 0.3793], ["Sc", 0.29, 0.7104, 0.4962], ["Sc", 0.2942, 0.229, 0.3885], ["Sc", 0.5924, 0.5886, 0.6837], ["O", 0.5065, 0.9252, 0.6987], ["O", 0.1421, 0.2633, 0.3666], ["O", 0.869, 0.5844, 0.6992], ["Sc", 0.8226, 0.2667, 0.2934], ["Ta", 0.5022, 0.5965, 0.4108], ["Sc", 0.1902, 0.8141, 0.759], ["Sc", 0.5358, 0.0368, 0.4363], ["Ta", 0.9995, 0.5359, 0.7261], ["Sc", 0.1374, 0.8074, 0.284], ["O", 0.6388, 0.5366, 0.7543], ["O", 0.9721, 0.6834, 0.4218], ["O", 0.2133, 0.5149, 0.5358], ["O", 0.2947, 0.0138, 0.2701], ["Sc", 0.3725, 0.1306, 0.8391], ["Sc", 0.2455, 0.4615, 0.7246], ["O", 0.8263, 0.3925, 0.7724], ["Sc", 0.8025, 0.4999, 0.6228], ["O", 0.2861, 0.596, 0.3226], ["O", 0.1817, 0.7672, 0.3548], ["O", 0.6657, 0.2231, 0.7005], ["Sc", 0.4487, 0.5719, 0.2946], ["O", 0.6989, 0.2399, 0.445], ["N", 0.4292, 0.4608, 0.563], ["O", 0.9516, 0.1518, 0.4477], ["Sc", 0.0006, 0.0915, 0.6038], ["Sc", 0.65, 0.3846, 0.4043], ["O", 0.8362, 0.9041, 0.3335], ["Ta", 0.6591, 0.3883, 0.7437], ["Sc", 0.6786, 0.9024, 0.6932], ["O", 0.0194, 0.4574, 0.4257], ["Sc", 0.7465, 0.9321, 0.4762], ["O", 0.2578, 0.2311, 0.4652], ["O", 0.9534, 0.2033, 0.823], ["O", 0.0467, 0.642, 0.786], ["O", 0.4994, 0.9678, 0.345], ["Sc", 0.7747, 0.7107, 0.3136], ["O", 0.6051, 0.3965, 0.6709], ["Sc", 0.2706, 0.3481, 0.6176], ["O", 0.7322, 0.0552, 0.2659], ["Sc", 0.528, 0.2068, 0.6371], ["Ta", 0.6787, 0.2323, 0.5278], ["O", 0.8248, 0.7132, 0.5267], ["Sc", 0.6872, 0.9558, 0.337], ["O", 0.7617, 0.7949, 0.7113], ["Sc", 0.512, 0.0711, 0.7466], ["O", 0.644, 0.0393, 0.5087], ["N", 0.5381, 0.7282, 0.6486], ["Sc", 0.9802, 0.0596, 0.3766], ["O", 0.417, 0.4502, 0.3575], ["O", 0.4944, 0.1503, 0.8929], ["Sc", 0.1311, 0.209, 0.8238], ["Sc", 0.7757, 0.8136, 0.5853], ["O", 0.0018, 0.2662, 0.6128], ["Sc", 0.3041, 0.4148, 0.4981], ["O", 0.3527, 0.6446, 0.743], ["Sc", 0.4799, 0.1171, 0.3119], ["N", 0.351, 0.9546, 0.8024], ["O", 0.0405, 0.3945, 0.74], ["O", 0.6485, 0.3711, 0.5686], ["O", 0.7417, 0.6423, 0.6257], ["Sc", 0.1705, 0.4495, 0.3757], ["Sc", 0.3687, 0.7335, 0.6783], ["Sc", 0.365, 0.7753, 0.3696], ["O", 0.1678, 0.2009, 0.5566], ["O", 0.7497, 0.4931, 0.4715], ["O", 0.1492, 0.9596, 0.503], ["Sc", 0.0517, 0.0743, 0.4867], ["N", 0.6503, 0.1489, 0.5971], ["O", 0.9686, 0.5917, 0.576], ["O", 0.8326, 0.1165, 0.7169], ["O", 0.3488, 0.1076, 0.597], ["Sc", 0.9134, 0.7801, 0.6855], ["O", 0.0975, 0.8944, 0.7202], ["O", 0.7726, 0.9916, 0.6254], ["O", 0.1193, 0.7135, 0.4986], ["O", 0.2987, 0.4707, 0.2404], ["O", 0.1651, 0.6903, 0.2411], ["Sc", 0.5855, 0.9429, 0.5782], ["N", 0.5009, 0.2568, 0.778], ["Sc", 0.3366, 0.2497, 0.731], ["Sc", 0.6193, 0.5086, 0.5266], ["O", 0.6197, 0.7973, 0.544], ["O", 0.854, 0.1579, 0.3501], ["O", 0.8963, 0.9933, 0.5388], ["O", 0.3872, 0.7938, 0.5675], ["Sc", 0.948, 0.5313, 0.4837], ["O", 0.0285, 0.4499, 0.3227], ["O", 0.3842, 0.4171, 0.6864], ["O", 0.8727, 0.351, 0.5273], ["O", 0.4985, 0.4591, 0.4603], ["Sc", 0.3171, 0.1351, 0.5241], ["O", 0.2597, 0.3443, 0.7791], ["H", 0.6715, 0.0355, 0.237], ["H", 0.2991, 0.0462, 0.235], ["H", 0.9596, 0.2784, 0.2072], ["H", 0.3048, 0.4246, 0.2099], ["H", 0.3896, 0.9114, 0.8269], ["H", 0.5774, 0.1489, 0.8947], ["H", 0.1383, 0.01, 0.7617], ["H", 0.269, 0.229, 0.9155]]}, "structure_after_r2scan": {"lattice_angstrom": [[11.424, 0.0, 0.0], [-5.712, 9.894, 0.0], [0.0, 0.0, 25.631]], "sites_fractional": [["W", 0.134, 0.6671, 0.0679], ["Se", 0.7998, 0.3324, 0.0024], ["Se", 0.7989, 0.3322, 0.1326], ["W", 0.3008, 0.9996, 0.0681], ["Se", 0.967, 0.666, 0.0027], ["Se", 0.967, 0.6655, 0.1334], ["W", 0.1324, 0.1642, 0.0676], ["Se", 0.8002, 0.8319, 0.0027], ["Se", 0.7997, 0.8321, 0.1333], ["W", 0.3013, 0.5008, 0.0676], ["Se", 0.9667, 0.1656, 0.0024], ["Se", 0.9663, 0.1644, 0.1325], ["W", 0.4672, 0.8327, 0.0675], ["Se", 0.1336, 0.4999, 0.0027], ["Se", 0.1345, 0.5006, 0.1323], ["W", 0.4691, 0.3327, 0.0682], ["Se", 0.1334, 0.998, 0.0028], ["Se", 0.1333, 0.9985, 0.1333], ["W", 0.6336, 0.6655, 0.068], ["Se", 0.3012, 0.3325, 0.0034], ["Se", 0.3003, 0.3315, 0.1316], ["W", 0.7998, 0.9986, 0.0676], ["Se", 0.4678, 0.6663, 0.0024], ["Se", 0.4676, 0.6667, 0.1331], ["W", 0.6328, 0.1656, 0.0676], ["Se", 0.3006, 0.8335, 0.0025], ["Se", 0.3012, 0.833, 0.1331], ["W", 0.8003, 0.4995, 0.0678], ["Se", 0.4663, 0.166, 0.003], ["Se", 0.4676, 0.1657, 0.1337], ["W", 0.9665, 0.8318, 0.0681], ["Se", 0.6339, 0.4991, 0.0026], ["Se", 0.6346, 0.4999, 0.1337], ["W", 0.9666, 0.3324, 0.0677], ["Se", 0.6335, 0.9995, 0.0022], ["Se", 0.6333, 0.999, 0.1327], ["O", 0.1885, 0.1711, 0.6679], ["O", 0.3922, 0.11, 0.6967], ["Sc", 0.0685, 0.4594, 0.593], ["O", 0.629, 0.6364, 0.2684], ["Sc", 0.8218, 0.7084, 0.4462], ["O", 0.207, 0.1019, 0.7837], ["N", 0.3584, 0.8614, 0.4427], ["O", 0.4979, 0.1611, 0.4982], ["O", 0.9119, 0.4094, 0.6499], ["O", 0.2619, 0.2008, 0.8793], ["Sc", 0.1488, 0.5221, 0.2604], ["O", 0.6541, 0.7321, 0.4551], ["O", 0.678, 0.9778, 0.4166], ["O", 0.9155, 0.9138, 0.4415], ["Sc", 0.974, 0.5713, 0.3609], ["Sc", 0.1706, 0.8553, 0.4318], ["N", 0.3455, 0.5866, 0.4381], ["N", 0.0105, 0.8848, 0.6213], ["Sc", 0.2168, 0.0162, 0.6549], ["O", 0.4768, 0.2199, 0.379], ["Ta", 0.8524, 0.2251, 0.7728], ["Sc", 0.0407, 0.7902, 0.5531], ["O", 0.1584, 0.0307, 0.3904], ["Sc", 0.879, 0.2576, 0.4199], ["O", 0.9451, 0.6942, 0.3082], ["O", 0.2442, 0.517, 0.6405], ["O", 0.1404, 0.6793, 0.6795], ["Sc", 0.8194, 0.1997, 0.6482], ["O", 0.6829, 0.1163, 0.7984], ["O", 0.8, 0.3932, 0.3631], ["O", 0.5438, 0.7337, 0.3548], ["O", 0.9664, 0.3492, 0.2356], ["O", 0.6419, 0.2319, 0.2788], ["Sc", 0.4453, 0.6358, 0.5843], ["O", 0.6993, 0.5901, 0.383], ["Sc", 0.3001, 0.7093, 0.4983], ["Sc", 0.2982, 0.2289, 0.3912], ["Sc", 0.5995, 0.5789, 0.6797], ["O", 0.5091, 0.9284, 0.6934], ["O", 0.1452, 0.264, 0.371], ["O", 0.8631, 0.5806, 0.6933], ["Sc", 0.8272, 0.2716, 0.2969], ["Ta", 0.5115, 0.5985, 0.4122], ["Sc", 0.2223, 0.7956, 0.7574], ["Sc", 0.542, 0.0355, 0.4357], ["Ta", 0.0005, 0.5335, 0.7182], ["Sc", 0.1409, 0.8115, 0.2886], ["O", 0.6459, 0.5386, 0.7527], ["O", 0.977, 0.6811, 0.4254], ["O", 0.2185, 0.5128, 0.537], ["O", 0.2977, 0.0161, 0.273], ["Sc", 0.3867, 0.1348, 0.8397], ["Sc", 0.2583, 0.4824, 0.7251], ["O", 0.8353, 0.3942, 0.7692], ["Sc", 0.8048, 0.4959, 0.6183], ["O", 0.2912, 0.5996, 0.3232], ["O", 0.1875, 0.766, 0.3581], ["O", 0.6759, 0.224, 0.7001], ["Sc", 0.4506, 0.5706, 0.2957], ["O", 0.7045, 0.2375, 0.4453], ["N", 0.4225, 0.4468, 0.5642], ["O", 0.952, 0.1462, 0.4513], ["Sc", 0.006, 0.0844, 0.6075], ["Sc", 0.6548, 0.3849, 0.4073], ["O", 0.8406, 0.9052, 0.335], ["Ta", 0.6668, 0.3896, 0.7428], ["Sc", 0.6778, 0.8916, 0.6929], ["O", 0.0292, 0.46, 0.4281], ["Sc", 0.755, 0.9337, 0.4774], ["O", 0.2585, 0.2294, 0.4682], ["O", 0.9664, 0.2089, 0.8202], ["O", 0.051, 0.6418, 0.7779], ["O", 0.5056, 0.9712, 0.3485], ["Sc", 0.7766, 0.7093, 0.3167], ["O", 0.6028, 0.3895, 0.6714], ["Sc", 0.2628, 0.3436, 0.6193], ["O", 0.7362, 0.0604, 0.2674], ["Sc", 0.5353, 0.2024, 0.6365], ["Ta", 0.6824, 0.2263, 0.5274], ["O", 0.8564, 0.7313, 0.5267], ["Sc", 0.6939, 0.9588, 0.3383], ["O", 0.7736, 0.786, 0.6954], ["Sc", 0.5215, 0.0734, 0.7457], ["O", 0.6466, 0.0337, 0.5095], ["N", 0.5272, 0.7133, 0.6559], ["Sc", 0.9844, 0.0586, 0.379], ["O", 0.4178, 0.4513, 0.3593], ["O", 0.5177, 0.1507, 0.8902], ["Sc", 0.1447, 0.215, 0.8223], ["Sc", 0.7888, 0.8076, 0.5881], ["O", 0.0169, 0.2661, 0.6149], ["Sc", 0.31, 0.4165, 0.4971], ["O", 0.3135, 0.6723, 0.7413], ["Sc", 0.483, 0.1188, 0.3145], ["N", 0.3633, 0.9574, 0.8023], ["O", 0.0485, 0.3971, 0.734], ["O", 0.6453, 0.3564, 0.5697], ["O", 0.7029, 0.6051, 0.6072], ["Sc", 0.1789, 0.4526, 0.377], ["Sc", 0.3642, 0.7445, 0.6665], ["Sc", 0.3723, 0.7746, 0.372], ["O", 0.17, 0.1835, 0.5612], ["O", 0.752, 0.4927, 0.4758], ["O", 0.1586, 0.9595, 0.5032], ["Sc", 0.0567, 0.072, 0.4901], ["N", 0.6588, 0.1444, 0.5974], ["O", 0.9713, 0.5854, 0.5732], ["O", 0.8374, 0.1104, 0.7172], ["O", 0.3556, 0.0889, 0.597], ["Sc", 0.9462, 0.7864, 0.6927], ["O", 0.1317, 0.8979, 0.7236], ["O", 0.7719, 0.9848, 0.6267], ["O", 0.1315, 0.714, 0.5001], ["O", 0.2983, 0.4731, 0.2408], ["O", 0.1646, 0.6942, 0.2439], ["Sc", 0.594, 0.9413, 0.5797], ["N", 0.5121, 0.2603, 0.7785], ["Sc", 0.3469, 0.2585, 0.7302], ["Sc", 0.6165, 0.5009, 0.5323], ["O", 0.6241, 0.7884, 0.5494], ["O", 0.859, 0.1597, 0.353], ["O", 0.9015, 0.991, 0.5424], ["O", 0.3906, 0.7857, 0.5772], ["Sc", 0.9535, 0.5336, 0.4863], ["O", 0.0338, 0.4492, 0.3251], ["O", 0.3873, 0.4249, 0.6866], ["O", 0.8752, 0.3454, 0.5265], ["O", 0.4998, 0.4585, 0.4619], ["Sc", 0.3233, 0.1349, 0.5263], ["O", 0.2675, 0.3562, 0.778], ["H", 0.6687, 0.0502, 0.2424], ["H", 0.3053, 0.0434, 0.2369], ["H", 0.9505, 0.2899, 0.2064], ["H", 0.3, 0.422, 0.2112], ["H", 0.4092, 0.926, 0.8288], ["H", 0.5967, 0.1474, 0.8794], ["H", 0.1701, 0.0146, 0.7631], ["H", 0.2865, 0.2433, 0.9132]]}, "definitions": "The barrier for holes is the channel's valence edge less the insulator's, and that for electrons is the insulator's conduction edge less the channel's. By our own rule, the glass's valence edge passes over one filled level for every 20 anions, which in oxides usually puts it 0.2 to 0.7 eV under the highest, and with nitrogen can put it further. Its conduction edge passes over up to as many empty levels that are spread over fewer than ten atoms.", "run_times": ["r²SCAN and HSE06 on the channel in our DFT code, 2 runs (3 to 12 atoms): 24 to 45 s each on 16 vCPUs (AMD EPYC, Intel Xeon).", "melt, quench and vibrations of the glass with PET-MAD, 6 runs (106 atoms): 2,129 to 2,845 s each on 4 vCPUs (AMD EPYC).", "r²SCAN relaxation of the glass in our DFT code, 6 runs (106 atoms): 129 to 452 s each on 16 vCPUs (AMD EPYC).", "levels of the glass in our DFT code, once with HSE06 and twice with dielectric-dependent PBE0, 6 runs (106 atoms): 219 to 296 s each on 16 vCPUs (AMD EPYC).", "melt and quench of the film with PET-MAD, 16 runs (138 atoms): 1,621 to 3,573 s each on 4 vCPUs (AMD EPYC).", "relaxation of the sheet on the film with PET-MAD and D3, 16 runs (174 atoms): 411 to 830 s each on 4 vCPUs (AMD EPYC).", "r²SCAN+rVV10 relaxation of the stack in our DFT code, 16 runs (174 atoms): 95 to 420 s each on 16 vCPUs (AMD EPYC, Intel Xeon)."]}